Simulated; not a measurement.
{"formula": "LiCuI2", "space_group": "I-42d", "property": "refractive index and optical absorption", "method": {"name": "r²SCAN+rVV10 by independent particles, moved to HSE06's gap, without excitons, local fields, phonons or spin–orbit coupling", "program": "dft", "known_error": "In our tests on 54 crystals with direct gaps over 1.2 eV, it missed the refractive index measured below the gap by 3% on average, while Abbe numbers were about a quarter too high, and absorption near the edge was often only half the measured."}, "notes": ["The onsets share the error of HSE06's gap. In our tests on 80 compounds of Cu or Ag, HSE06 missed the measured gap by 0.35 eV on average, and was usually too narrow.", "The remaining notes are on the crystal's structure and ground state.", "r²SCAN binds monovalent Cu in halides too weakly against divalent Cu and the metal, by 0.3 to 0.5 eV for each Cu atom in our tests against measurement. So it makes the real CuCl, CuBr and CuI unstable, and halides with less Cu too stable.", "r²SCAN+rVV10 puts Cu's and Ag's filled d levels too high, so such a compound's gap is typically 1 to 2 eV too narrow, and can close.", "With spin–orbit coupling a gap in r²SCAN+rVV10 is usually too narrow, so it needn't be nearer the real one than the gap without."], "caution": "Some of these results are doubtful; see the notes after them.", "structure": {"cell": {"a": 6.181, "c": 12.207}, "sites": [["Li", "4a", 0, 0, 0], ["Cu", "4b", 0, 0, 0.5], ["I", "8d", 0.2674, 0.25, 0.125]], "relaxed_in": "r²SCAN+rVV10", "starting_structure": "a calculated one from the Alexandria database"}, "values": {"refractive_index_at_long_wavelengths": 2.02, "electronic_permittivity": 4.07, "refractive_index_at_589_nm": 2.08, "refractive_index_at_589_nm_by_polarisation": {"across c": 2.08, "along c": 2.09}, "birefringence_at_long_wavelengths": 0.01, "birefringence_at_589_nm": 0.012, "abbe_number": 22, "onset_of_direct_absorption_at_1_per_μm_eV": 3.85, "onset_above_band_gap_eV": 0.06, "onset_of_direct_absorption_at_10_per_μm_eV": 4.8, "direct_absorption_at_589_nm_per_μm": 0, "efficiency_of_an_ideal_solar_cell_0.5_μm_thick_by_direct_absorption_percent": 0.2}, "ground_state": {"method": "r²SCAN+rVV10", "program": "dft", "energy_above_hull_meV_per_atom": 30, "magnetic_order": "none"}, "notes_on_the_results": {"notes": ["Every transition is moved up by 1.03 eV, which makes the least direct gap 3.79 eV, as in HSE06. That is also its band gap.", "The transition across r²SCAN+rVV10's least direct gap, at Γ, is allowed: its Kane energy 2|p|²/m is 1.33 eV, as a mean over polarisations (0.00 across c and 4.0 along c). Another strong transition lies only 0.03 eV higher, and isn't counted.", "The polarisations' onsets lie close together: their spread, from where one reaches 1 per μm to where all do, is 0.04 eV.", "Up to 11 eV, the mean ε₂, smoothed by 0.1 eV, has peaks of 3.4 at 5.1 eV, 9.4 at 7.9 eV and 5.9 at 9.8 eV.", "Spin–orbit coupling, which is left out, narrows the least direct gap by 0.22 eV, and may move the onsets by as much."]}, "run_times": {"this_property": ["HSE06 single point with band energies (8 atoms, 75 k-points, bands at 6 k-points): 43 s on 16 vCPUs (Intel Xeon).", "r²SCAN+rVV10 single point with independent-particle optics (8 atoms, 75 k-points, 98 bands, k·p interpolation between the k-points): 42 s on 4 vCPUs (Intel Xeon).", "r²SCAN+rVV10 single point with independent-particle optics (8 atoms, 75 k-points, 1 k-point for the optics, 18 empty bands): 48 s on 4 vCPUs (Intel Xeon).", "Together these used 17 vCPU-minutes."]}}